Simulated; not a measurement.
{"formula": "Zr4RhN2", "space_group": "Cmcm", "property": "optical response and colour of a metal", "method": {"name": "r²SCAN", "program": "dft", "known_error": "In our tests on 21 metals, its reflectance near 633 nm missed the measured one by 4 percentage points in the median, but by 19 to 28 in copper, TiN and AuAl₂, and in an earlier test by 38 in VN."}, "notes": ["The spectrum is that of independent particles, without local fields or spin–orbit coupling. The free electrons' damping isn't calculated, but taken as 0.1 eV. The transitions between bands are smeared by 0.1 eV, and their lifetimes, which would smooth peaks and dips, are left out.", "A reflectance is a flat surface's at normal incidence, and the colour is that of its mirror reflection in daylight. They and ε are means over polarisations. The film is free-standing and has that mean ε, and the sunlight is AM1.5G. The sphere is far smaller than the wavelength, and a value for a range is a mean over photon energy.", "The lowest plasmon is taken as the first energy at which ε₁ rises through zero with an ε₂ under 2, or under 5 if that zero is sharp. The strongest peak of energy loss can lie far higher. Over 8 eV ε₁ often grazes zero, so the plasmon can be many eV wide, and another zero could have counted. Its energy hasn't been tested against measurement."], "values": {"unscreened_plasma_energy_of_free_electrons_eV": 3.29, "least_unscreened_plasma_energy_over_polarisations_eV": 2.02, "polarisation_of_plasmon_and_onset": "along a", "lowest_plasmon_eV": 14.18, "interband_onset_eV": null, "reflectance_percent": {"450 nm": 40, "550 nm": 49, "633 nm": 55, "650 nm": 57}, "permittivity_at_633_nm": {"ε1": -1.8, "ε2": 15}, "interband_ε2": {"0.5 eV": 70, "0.75 eV": 54, "1 eV": 37, "1.25 eV": 28, "1.5 eV": 23, "2 eV": 14, "3 eV": 12, "5 eV": 10}, "plasmonic_quality_−ε1/ε2_at_633_nm": 0.12, "colour_CIELAB": {"L*": 75, "a*": 1, "b*": 9, "C*": 9}, "sunlight_absorbed_by_an_opaque_piece_percent": 44, "daylight_through_a_10_nm_film_percent": 32, "width_of_hyperbolic_range_eV": 0.0, "absorption_of_a_small_sphere_in_water_um2_per_um3": {"400 to 700 nm": 18, "700 to 1350 nm": 4.5}, "mean_interband_ε2_from_800_to_2500_nm": 40}, "structure": {"cell": {"a": 3.302, "b": 11.126, "c": 11.832}, "sites": [["Zr", "4a", 0, 0, 0], ["Zr", "4c", 0, 0.4276, 0.25], ["Zr", "8f", 0, 0.2663, 0.6077], ["Rh", "4c", 0, 0.1104, 0.25], ["N", "8f", 0, 0.3671, 0.0593]], "relaxed_in": "r²SCAN", "starting_structure": "a calculated one from the Alexandria database"}, "ground_state": {"method": "r²SCAN", "program": "dft", "energy_above_hull_meV_per_atom": 15, "magnetic_order": "none"}, "notes_on_the_results": {"notes": ["The free electrons' plasma energy is 3.29 eV (4.1 along a, 3.4 along b and 2.0 along c). The plasmon is given for light polarised along a, where the crystal conducts best. That polarisation's ε₁ first rises through zero at 2.57 eV, but with an ε₂ of 10 that is too damped to count as a plasmon. The lowest zero that is sharp, or has little loss, is the plasmon at 14.18 eV.", "Up to 8 eV, the mean ε₂ of the transitions between bands has a local peak of 10 at 5.0 eV. For light polarised along a, the ε₂ of the transitions between bands is already over 1 at 0.3 eV, the lowest energy that is looked at, so no onset is given. A clear window, in which it stays under 1 just above the plasmon, is looked for only where the plasmon lies under 5 eV.", "At 633 nm, by axis, ε is −7.2 + 10i along a, −4.4 + 16i along b and 6.3 + 18i along c. Depending on the polarisation, it reflects 61% along a, 56% along b and 47% along c, a contrast of 14 points.", "The absorption of a small sphere of it in water has no strong, clear peak between 0.5 and 5 eV, but rises to 42 μm² per μm³ by 5 eV. The sphere's plasmon needs ε₁ near −3.5 and a small ε₂.", "From 0.34 eV to 2.60 eV, ε₁ is negative for one polarisation and positive for another, and that is the widest of several such stretches. But to count as hyperbolic it has to be larger in size than ε₂ in both, and no such range is 0.05 eV wide. Within that stretch it comes nearest at 1.36 eV, where ε is −23 + 27i along a, −3.1 + 29i along b and 13 + 20i along c."]}, "run_times": {"this_property": ["r²SCAN single point with independent-particle optics (14 atoms, 324 k-points, 193 bands, k·p interpolation between the k-points): 3.3 min on 4 vCPUs (AMD EPYC)."]}}